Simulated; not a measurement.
{"formula": "BaSr2In2Sb4", "space_group": "C2/m", "property": "Bader charges", "method": {"name": "r²SCAN+rVV10, with Bader's analysis of the density", "program": "our DFT code", "known_error": "In our tests on over 100 crystals, our DFT code's and VASP's mean charges of an element differed by 0.01 e in the median, and by about 0.3 e at most, in perchlorates, where our DFT code's match a calculation with all the electrons."}, "notes": ["Sites are numbered by element in the order of the structure's list, and are given only where an element's atoms differ by 0.05 e or more.", "A Bader charge is not an oxidation state: in a salt it's usually smaller, and in an alloy it also counts how the atoms share the space.", "Our own script averages the atoms' charges, and gives any maximum of the density on a bond between two like atoms of a non-metal or metalloid to those atoms.", "Electrons between the atoms, as in an electride, count as an atom's unless the density has a maximum there.", "The values leave out spin–orbit coupling."], "structure": {"cell": {"a": 17.25, "b": 4.651, "c": 8.105, "beta": 108.73}, "sites": [["Ba", "2a", 0, 0, 0], ["Sr", "4i", 0.1278, 0, 0.5513], ["In", "4i", 0.3309, 0, 0.0069], ["Sb", "4i", 0.2196, 0, 0.2253], ["Sb", "4i", 0.4808, 0, 0.3013]], "relaxed_in": "r²SCAN+rVV10", "starting_structure": "a calculated one from the Alexandria database"}, "values": {"mean_charges_e": {"Ba": 1.25, "Sr": 1.44, "In": 0.3, "Sb": -1.18}, "charges_of_unlike_sites_e": {"Sb1": -1.13, "Sb2": -1.23}, "mean_basin_volumes_Å3": {"Ba": 28.1, "Sr": 22.3, "In": 26.8, "Sb": 45.4}}, "ground_state": {"method": "r²SCAN+rVV10", "program": "our DFT code", "energy_above_hull_meV_per_atom": 61, "magnetic_order": "none"}, "run_times": {"this_property": ["Our DFT code, r²SCAN+rVV10 single point with Bader charges (9 atoms, 324 k-points): 17 s on 16 vCPUs (AMD EPYC)."]}}